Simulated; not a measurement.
{"formula": "AgFeF4", "space_group": "Cmcm", "property": "Bader charges", "method": {"name": "r²SCAN+U (U = 2.5 eV on Fe), with Bader's analysis of the density", "program": "our DFT code", "known_error": "In our tests on over 100 crystals, our DFT code's and VASP's mean charges of an element differed by 0.01 e in the median, and by about 0.3 e at most, in perchlorates, where our DFT code's match a calculation with all the electrons."}, "notes": ["A Bader charge is not an oxidation state: in a salt it's usually smaller, and in an alloy it also counts how the atoms share the space.", "Our own script averages the atoms' charges, and gives any maximum of the density on a bond between two like atoms of a non-metal or metalloid to those atoms.", "The remaining notes are on the crystal's structure and ground state.", "In our tests on five chlorides and bromides, the gap in r²SCAN with a U was up to 1.5 eV too narrow. We have tested no fluoride, whose gap may be several eV too narrow.", "r²SCAN+U can choose the wrong magnetic order, or give one to a crystal that really has none."], "structure": {"cell": {"a": 3.886, "b": 11.3, "c": 7.513}, "sites": [["Ag", "4c", 0, 0.2771, 0.25], ["Fe", "4a", 0, 0, 0], ["F", "4b", 0, 0.5, 0], ["F", "4c", 0, 0.0492, 0.25], ["F", "8f", 0, 0.1624, 0.5636]], "relaxed_in": "r²SCAN+U (U = 2.5 eV on Fe)", "starting_structure": "a calculated one, made by putting other elements into a structure from the Materials Project or the Crystallography Open Database and relaxing it with the learned potential PET-OMat"}, "values": {"mean_charges_e": {"Ag": 0.83, "Fe": 2.15, "F": -0.74}, "mean_basin_volumes_Å3": {"Ag": 20.3, "Fe": 7.1, "F": 13.7}}, "ground_state": {"method": "r²SCAN+U", "program": "our DFT code", "energy_above_hull_meV_per_atom": 11, "magnetic_order": "antiferromagnetic"}, "run_times": {"this_property": ["Our DFT code, r²SCAN+U single point with Bader charges (24 atoms, 120 k-points, spin-polarised): 38 s on 16 vCPUs (AMD EPYC)."]}}